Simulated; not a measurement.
{"formula": "Cu3VTe3S", "space_group": "R3m", "property": "point defect", "of": {"defect": "N on Te's site"}, "method": {"name": "DD-RSH-CAM supercell at one k-point, with the atoms held where r²SCAN left them after a search in PBEsol, and corrected for its size", "program": "VASP 6.6.1, with our DFT code for the band gap and the permittivities, and pydefect 0.10.1 for the correction", "known_error": "Four deep acceptors' levels were 0.4 to 1.2 eV deeper than measured."}, "notes": ["Charges from +1 to −1 were calculated, in a supercell of 48 atoms whose images lie 9.9 Å apart. There, at one mean-value k-point, away from Γ, VASP relaxed nine defect structures with PBEsol, and then, with r²SCAN, the best at each charge that the defect held. A relaxation stops, often at its first step in the second functional, once it is predicted to gain under 4 meV more in the first or 8 meV in the second, and that gain is counted. One that runs out of steps may have up to 50 meV left. The size correction (after Kumagai and Oba) uses a static permittivity of 9.6 to 10.3 by axis.", "Only the nearest neighbours are listed, so longer bonds may be left out.", "The remaining notes are on the crystal's structure and ground state.", "r²SCAN puts Cu's and Ag's filled d levels too high, so such a compound's gap is typically 0.6 to 1.1 eV too narrow, and can close."], "caution": "Some of these results are doubtful; see the notes after them.", "values": {"host_band_gap_eV": 1.12}, "structure": {"cell": {"a": 8.055, "c": 10.308}, "sites": [["Cu", "9b", 0.1599, 0.8401, 0], ["V", "3a", 0, 0, 0.1677], ["Te", "9b", 0.1727, 0.8273, 0.2496], ["S", "3a", 0, 0, 0.9538]], "relaxed_in": "r²SCAN", "starting_structure": "a calculated one, made by putting other elements into a structure from the Materials Project or the Crystallography Open Database and relaxing it with the learned potential PET-OMat"}, "ground_state": {"method": "r²SCAN", "program": "our DFT code", "energy_above_hull_meV_per_atom": 3, "magnetic_order": "none"}, "notes_on_the_results": {"notes": ["VASP then ran DD-RSH-CAM on two of the defect's structures and on the perfect cell, with the atoms held. Those are the states that were stable in r²SCAN or might become so, and the hybrid hasn't tested any other charge. The valence-band top is the perfect cell's highest level, moved by r²SCAN's step from its k-point to the true top, and the gap of 1.1 eV is DD-RSH-CAM's by our DFT code. These values leave out spin–orbit coupling, which narrows the ground state's gap by 0.04 eV. DD-RSH-CAM's share of exact exchange falls from 100% at short range to 11% at long range, which is the inverse of the crystal's electronic permittivity, and is half way between at 0.4 Å. Where a band edge is made of d levels whose shell isn't full, DD-RSH-CAM's gap can be far too wide: by 1 to 3 eV in the monoxides from MnO to NiO (Liu et al., 2020, J. Phys.: Condens. Matter 32, 015502). In our tests it is 0.7 eV too wide in TiO₂, whose shell is empty, and in LiCoO₂, whose cobalt has no moment, it is 6.5 eV where HSE06 gives 4.2. In our tests DD-RSH-CAM gives Cu₂O its measured gap, but makes those of CuCl, CuBr and CuI 0.5 to 0.8 eV too wide.", "A carrier is widely spread in the hybrid. In so small a cell its exchange with itself and the size correction then make its level too deep, so that isn't settled. In our tests such acceptors came out 0.15 to 0.35 eV deeper than measured.", "As the Fermi level rises through the gap, the defect's charge seems to go from 0 to −1. (0/−1) isn't settled, and came out 0.89 eV above the valence-band top and 0.23 eV below the conduction-band bottom. No positive state was found to be stable in the gap.", "Counting from the valence-band top, the study from r²SCAN's energies, in HSE06's gap of 1.0 eV, has (0/−1) shallow, about 0.055 eV from the valence-band top by a hydrogen-like model.", "At a charge of −1, it has 1 V at 1.73 Å and 3 Cu at 2.05 Å, where Te had 1 V at 2.55 Å and 3 Cu at 2.57 Å, and lies 0.8 Å off the site. At a charge of 0, with one unpaired electron and 51% of the atoms' spin on five V, it has 1 V at 1.74 Å and 3 Cu at 2.04 Å, where Te had 1 V at 2.55 Å and 3 Cu at 2.57 Å, and lies 0.8 Å off the site.", "At a charge of −1, DD-RSH-CAM leaves a force of 2.1 eV/Å, net of any in the perfect cell, on an atom, so that state might gain up to some tenths of an eV by relaxing. At a charge of 0 a carrier has a wide orbital, which in so small a cell gains up to 0.19 eV too much by exchange with itself, so it may be bound that much less.", "At a charge of 0 the host's own atoms have taken moments in the hybrid, which the runs without spin lack. That can make it far too stable, so these levels and energies can't be trusted."]}, "run_times": {"this_property": ["Our DFT code, r²SCAN DFPT permittivity and Born charges with their ground state (8 atoms, 112 k-points, 250-point k-mesh for the density and further k-points of its own for the field's response): 33 s on 16 vCPUs (AMD EPYC).", "Our DFT code, RPA@r²SCAN dielectric matrix at one q-point with its ground state (8 atoms, 4 k-points, 805 empty bands, 150 eV screening cutoff): 15 s on 16 vCPUs (Intel Xeon).", "Our DFT code, DD-RSH-CAM single point (8 atoms, 108 k-points): 1.7 min on 16 vCPUs (Intel Xeon).", "Our DFT code, DD-RSH-CAM's screened stand-in single point with band energies (8 atoms, 108 k-points, bands at 5 k-points): 2.1 min on 16 vCPUs (Intel Xeon).", "Our DFT code, HSE06 single point with band energies (8 atoms, 108 k-points, bands at 5 k-points): 1.9 min on 16 vCPUs (Intel Xeon).", "Our DFT code, HSE06 single point (8 atoms, 108 k-points): 52 s on 16 vCPUs (Intel Xeon).", "Our DFT code, r²SCAN single point with band energies (8 atoms, 108 k-points, bands at 4 k-points): 13 s on 4 vCPUs (Intel Xeon).", "Our DFT code, r²SCAN DFPT Γ-point phonons, permittivity and Born charges with their ground state (8 atoms, 112 k-points, 250-point k-mesh for the density and further k-points of its own for the field's response): 66 s on 16 vCPUs (AMD EPYC).", "pydefect, finite-size charge corrections, 9 runs: 2 to 4 s each on 4 vCPUs, summing to 24 s.", "Its runs, timed or not, include those on the perfect crystal, and the semilocal search for the defect's structures."]}}